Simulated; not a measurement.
{"formula": "BaPd2SnAs", "space_group": "P4/nmm", "property": "Mössbauer parameters", "of": {"nucleus": "119Sn"}, "method": {"name": "r²SCAN", "program": "dft", "known_error": "In our tests its isomer shifts missed 27 measured ones by 0.12 mm/s on average, and its splittings were typically a quarter off, and too large for tin(II)."}, "notes": ["The parameters are for atoms at rest. Velocities are for the γ ray of 23.87 keV. The splitting has the sign of eQVzz, for the excited level's tabulated quadrupole moment Q of −132 mb (Stone, IAEA, INDC(NDS)-0833, 2021).", "The isomer shift is against CaSnO₃ or SnO₂, from the density at the nucleus by a straight line that is fitted to the measured shifts of 27 sites. How well it ranks similar crystals hasn't been tested.", "Spin–orbit coupling is left out, which can move the gradients at and beside Sn. In our tests it moved some heavy elements' by next to nothing, and Bi's in Bi₂Se₃ by over half."], "structure": {"origin_choice": 2, "cell": {"a": 4.565, "c": 10.797}, "sites": [["Ba", "2c", 0.25, 0.25, 0.2326], ["Pd", "2a", 0.75, 0.25, 0], ["Pd", "2c", 0.25, 0.25, 0.6413], ["Sn", "2b", 0.75, 0.25, 0.5], ["As", "2c", 0.25, 0.25, 0.8817]], "relaxed_in": "r²SCAN", "starting_structure": "a calculated one from the Open Quantum Materials Database"}, "values": {"sites": {"Sn": {"isomer_shift_mm_per_s": 1.95, "quadrupole_splitting_mm_per_s": 1.21, "Vzz_1e21_V_per_m2": -14.6, "asymmetry": 0, "Vzz_axis": "along c"}}}, "ground_state": {"method": "r²SCAN", "program": "dft", "energy_above_hull_meV_per_atom": 43, "magnetic_order": "none"}, "notes_on_the_results": {"notes": ["By Löwdin's projections, Sn's valence shell holds 1.39 s and 2.66 p electrons, of which the p orbital along the axis of Vzz holds 1.02 electrons, and the two across it 0.82 each on average. These counts move charge from anions to cations, so they compare only between sites with like neighbours, and to about 0.03 electron. In our tests an imbalance of under 0.2 electron followed the gradient poorly. In a few test crystals an s electron was worth about +3.6 mm/s of shift, and a p electron −0.4."]}, "run_times": {"this_property": ["r²SCAN single point with electric field gradients (10 atoms, 1,690 k-points): 16 s on 16 vCPUs (AMD EPYC).", "r²SCAN single point with electric field gradients (10 atoms, 784 k-points): 23 s on 4 vCPUs (AMD EPYC).", "r²SCAN single point (10 atoms, 384 k-points): 33 s on 4 vCPUs (AMD EPYC).", "Together these used 8.0 vCPU-minutes."]}}